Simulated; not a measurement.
{"formula": "KTlAg2I4", "space_group": "I222", "property": "refractive index and optical absorption", "method": {"name": "r²SCAN+rVV10 by independent particles, moved to HSE06's gap, without excitons, local fields, phonons or spin–orbit coupling", "program": "dft", "known_error": "In our tests on 54 crystals with direct gaps over 1.2 eV, it missed the refractive index measured below the gap by 3% on average, while Abbe numbers were about a quarter too high, and absorption near the edge was often only half the measured."}, "notes": ["If p, d or f levels of Tl and I form a band edge, spin–orbit coupling mixes them, which can brighten a weak or forbidden transition, though not one that parity forbids.", "The onsets share the error of HSE06's gap. In our tests on 80 compounds of Cu or Ag, HSE06 missed the measured gap by 0.35 eV on average, and was usually too narrow.", "In our tests on five halides of Tl or Pb, HSE06's gap with the coupling was 0.4 to 1.0 eV narrower than the measured one.", "Coordinates of k are in the reciprocal axes of the conventional cell.", "The remaining notes are on the crystal's structure and ground state.", "r²SCAN+rVV10 puts Cu's and Ag's filled d levels too high, so such a compound's gap is typically 1 to 2 eV too narrow, and can close."], "caution": "Some of these results are doubtful; see the notes after them.", "structure": {"cell": {"a": 8.377, "b": 8.407, "c": 8.407}, "sites": [["K", "2a", 0, 0, 0], ["Tl", "2c", 0, 0, 0.5], ["Ag", "4j", 0, 0.5, 0.1736], ["I", "8k", 0.222, 0.2779, 0.2182]], "relaxed_in": "r²SCAN+rVV10", "starting_structure": "a calculated one from the Alexandria database"}, "values": {"refractive_index_at_long_wavelengths": 2.19, "electronic_permittivity": 4.81, "refractive_index_at_589_nm": 2.33, "refractive_index_at_589_nm_by_polarisation": {"along a": 2.4, "along b": 2.37, "along c": 2.22}, "birefringence_at_long_wavelengths": 0.157, "birefringence_at_589_nm": 0.18, "abbe_number": 11, "onset_of_direct_absorption_at_1_per_μm_eV": 3.34, "onset_above_band_gap_eV": 0.58, "onset_of_direct_absorption_at_10_per_μm_eV": 3.42, "direct_absorption_at_589_nm_per_μm": 0, "efficiency_of_an_ideal_solar_cell_0.5_μm_thick_by_direct_absorption_percent": 1.6}, "ground_state": {"method": "r²SCAN+rVV10", "program": "dft", "energy_above_hull_meV_per_atom": 68, "magnetic_order": "none"}, "notes_on_the_results": {"notes": ["Every transition is moved up by 0.56 eV, which makes the least direct gap 3.34 eV, as in HSE06. The band gap in HSE06 is 2.76 eV, and without phonons nothing is absorbed between the two.", "The transition across r²SCAN+rVV10's least direct gap, at a point near k = (0, 0, 0.44), is weak: its Kane energy 2|p|²/m is 0.53 eV, as a mean over polarisations (0.00 along a, 0.00 along b and 1.6 along c). The first transition at that point whose mean Kane energy is 1 eV or more lies 0.82 eV higher. But absorption is strong just above that gap, so the transition across the least direct gap doesn't describe the edge.", "The polarisations' onsets lie close together: their spread, from where one reaches 1 per μm to where all do, is 0.02 eV.", "Up to 10 eV, the mean ε₂, smoothed by 0.1 eV, has peaks of 6.4 at 4.9 eV and 5.0 at 7.9 eV.", "Sunlight (AM1.5G) offers 3.5 mA/cm² above the band gap of 2.76 eV, of which a film 500 nm thick on a mirror, with no reflection at its front, absorbs 0.7 by direct transitions. With only the radiative loss of a perfect absorber with that gap, a film's efficiency would be 1.6%. With so indirect a gap a real film also absorbs with a phonon's help, as silicon does, and could be far more efficient.", "Spin–orbit coupling, which is left out, narrows the least direct gap by 0.69 eV, and may move the onsets by as much. The Abbe number would be lower, with the edge so near to blue light. A solar cell's efficiency could be far from this one."]}, "run_times": {"this_property": ["HSE06 single point with band energies (8 atoms, 32 k-points, bands at 2 k-points): 38 s on 16 vCPUs (Intel Xeon).", "r²SCAN+rVV10 single point with independent-particle optics (8 atoms, 4×4×4 k-mesh, 115 bands, k·p interpolation between the k-points): 75 s on 4 vCPUs (Intel Xeon).", "r²SCAN+rVV10 single point with independent-particle optics (8 atoms, 4×4×4 k-mesh, 1 k-point for the optics, 21 empty bands): 44 s on 4 vCPUs (Intel Xeon).", "Together these used 18 vCPU-minutes."]}}